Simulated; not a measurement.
{"formula": "NaTmGe2O6", "space_group": "C2/c", "property": "relaxed structure and formation energy", "method": {"name": "r²SCAN", "program": "our DFT code", "known_error": "On compounds of trivalent lanthanides with 4f in the core in our tests, it missed measured volumes by 1.5% and five formation enthalpies by 0.1 eV per atom on average. Its competing phases and elements may have used any of our builds. Put on one zero, their energies agreed within 0.13 meV per atom in nine of ten, but about one magnetic run in fifty ended in another state."}, "notes": ["A learned potential took the relaxation's first steps, and DFT finished it. No distortion of lower symmetry was looked for, except any that an order of spins or orbitals brings, so the crystal may be unstable against one.", "The hull is built from a list of measured and predicted phases of these elements, in the same method. Most of those were relaxed by a learned potential and then loosely by DFT, which in a few left the potential's cell as it was.", "A label such as O1 counts that element's sites, in the structure's order.", "The formation energy is relative to bcc Na, hcp Tm (taken without spin, though weak 5d moments would lower that metal by about 25 meV per atom in r²SCAN with 4f frozen), diamond Ge and O₂ molecules.", "Our list of phases has no other structure of this formula, so none was compared.", "Tm is calculated as trivalent, with its 4f electrons held in the core, so their moment and levels are left out. Its PAW file is pslibrary's, regenerated with an added f projector that was set by agreement with VASP.", "Holding 4f in the core leaves false steps in formation energy from one lanthanide to the next. In our tests against measurement, and relative to La₂O₃, the sesquioxides in plain r²SCAN are bound too weakly by 0.4 eV for each Pr, 0.25 for Nd and 0.1 for Sm, and too strongly by up to 0.1 for Tb to Er and 0.2 for Tm. Gd's and Lu's, with 4f in the valence, are 0.15 and 0.2 too weak on that scale. The steps are smaller in alloys. The energy above the hull mostly cancels these steps. A frozen 4f shell overstates the lanthanides' contraction. In our r²SCAN tests against measured cells, insulators' volumes were typically 2% too large with Pr or Nd and 1 to 2% too small with Dy to Tm, against 0.5% too large with Y, La or Lu. Tm's empty 4f level may really lie below the conduction band, and narrow the gap.", "The gap in r²SCAN is usually too narrow, unless a real 4f level lies inside it."], "values": {"formation_energy_eV_per_atom": -2.466, "energy_above_hull_meV_per_atom": 4, "band_gap_eV": 4.31, "gap_is_direct": true, "least_direct_gap_eV": 4.31, "density_g_per_cm3": 5.43, "volume_Å3_per_atom": 13.26, "magnetic_order_without_4f_moments": "none", "dimensions_of_bonding": 3, "is_polar": false, "nearest_neighbours_Å": {"Ge–O": 1.71, "Tm–O": 2.12, "Na–O": 2.45}, "neighbours": {"Na": "8 O (6 at 2.45 to 2.61 and 2 at 2.97 Å)", "Tm": "6 O (2 at 2.12, 2 at 2.22 and 2 at 2.29 Å) [TmO₆ octahedron, angles 80 to 102°]", "Ge": "4 O (1 at 1.71, 1 at 1.75 and 2 at 1.78 Å) [GeO₄ tetrahedron, angles 104 to 117°]", "O1": "1 Ge at 1.75 Å, 2 Tm at 2.22 and 2.29 Å and 1 Na at 2.61 Å", "O2": "1 Ge at 1.71 Å, 1 Tm at 2.12 Å and 1 Na at 2.45 Å", "O3": "2 Ge at 1.78 Å (134° apart) and 2 Na at 2.55 and 2.97 Å"}, "shortest_distances_of_other_pairs_Å": {"Na–Ge": 3.15, "Ge–Ge": 3.28, "Na–Tm": 3.41, "Tm–Tm": 3.45, "Tm–Ge": 3.49}, "lowest_mixture_of_other_formulas": [{"formula": "NaTmGeO4", "space_group": "Pnma", "share_of_atoms": 0.389, "formation_energy_eV_per_atom": -2.731, "structure_is_from": "the Materials Project"}, {"formula": "Na4Ge9O20", "space_group": "I4_1/a", "share_of_atoms": 0.367, "formation_energy_eV_per_atom": -1.894, "structure_is_from": "the Materials Project"}, {"formula": "Tm2Ge2O7", "space_group": "Fd-3m", "share_of_atoms": 0.244, "formation_energy_eV_per_atom": -2.918, "structure_is_by_analogy": true}], "energy_above_that_mixture_meV_per_atom": 4}, "structure": {"cell": {"a": 10.405, "b": 9.449, "c": 5.651, "beta": 107.34}, "sites": [["Na", "4e", 0, 0.1927, 0.25], ["Tm", "4e", 0, 0.6048, 0.25], ["Ge", "8f", 0.2091, 0.0885, 0.7457], ["O", "8f", 0.1155, 0.4199, 0.1469], ["O", "8f", 0.1395, 0.2529, 0.6694], ["O", "8f", 0.1415, 0.0145, 0.9727]], "relaxed_in": "r²SCAN", "before_relaxation": {"source": "a calculated one from the Alexandria database", "space_group": "C2/c", "cell": {"a": 10.552, "b": 9.579, "c": 5.731, "beta": 107.51}, "sites": [["Na", "4e", 0, 0.1925, 0.25], ["Tm", "4e", 0, 0.6055, 0.25], ["Ge", "8f", 0.2099, 0.0881, 0.748], ["O", "8f", 0.1149, 0.421, 0.1453], ["O", "8f", 0.1385, 0.2515, 0.6747], ["O", "8f", 0.1418, 0.0115, 0.9712]]}}, "notes_on_the_results": {"notes": ["Through its 8 O, Na shares edges with 2 Na, 3 Tm and 4 Ge, and corners with 4 Ge. Through its 6 O, Tm shares edges with 3 Na and 2 Tm, and corners with 6 Ge. Through its 4 O, Ge shares edges with 2 Na, and corners with 2 Na, 3 Tm and 2 Ge (Ge–O–Ge 134°).", "The Tm₂Ge₂O₇ in the mixture lies 19 meV per atom below a measured form, which is in space group P4_12_12 (COD 1563637).", "No moments survive from a start with parallel spins.", "The band gap is direct, at Γ. The valence bands are as high at the zone-boundary point k = (1, 0, 0), to within 0.01 eV. Here k is in the reciprocal axes of the conventional cell."]}, "run_times": {"relaxation_and_ground_state": ["The learned potential PET-OMat, first guess at the structure, which DFT may not use (20 atoms): 12 s on 4 vCPUs (AMD EPYC).", "Our DFT code, r²SCAN single point (20 atoms, 36 k-points, spin-polarised): 31 s on 4 vCPUs (Intel Xeon).", "Our DFT code, r²SCAN single point (20 atoms, 144 k-points): 11 s on 16 vCPUs (Intel Xeon).", "Our DFT code, r²SCAN relaxation (20 atoms, 36 k-points, 7 steps): 14 s on 16 vCPUs (Intel Xeon).", "Our DFT code, r²SCAN single point with band energies (20 atoms, 36 k-points, bands at 87 k-points): 12 s on 16 vCPUs (Intel Xeon).", "Our DFT code, r²SCAN single point with band energies (20 atoms, 36 k-points, bands at 10 k-points): 15 s on 4 vCPUs (Intel Xeon).", "Together these used 14 vCPU-minutes."]}}